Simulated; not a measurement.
{"title": "Diffusion of Au through NiAl, by Ni vacancies", "series": ["Au in intermetallic compounds, on a host atom's site", "Guests in NiAl, on the Ni site"], "method": "Plane-wave PAW DFT in our DFT code, in a neutral periodic cell of the ideal crystal, of fixed size, at 0 K, with no zero-point energy or spin–orbit coupling. The learned potential PET-OMat-S 1.0 proposed starting structures, and gives none of the values. r²SCAN relaxed them with quicker settings: a 2×2×2 k-mesh, a smearing of 0.2 eV, coarser grids, larger cores for a host's late metals, and plane waves that fade out around 390 eV. r²SCAN's energies are single points at those structures, on a 6×6×6 mesh (interpolated from a coarser one) with that cutoff at 510 eV and a search for lower electronic and magnetic states, and are extrapolated from a smearing of 0.1 eV to none. PBEsol, RPBE and optB86b-vdW gave single points on the coarse mesh, with spin only where r²SCAN has moments and with those structures stretched to each one's own lattice, and take r²SCAN's correction for the mesh.", "search": "The potential found 7 forms and tried 49 paths between them. r²SCAN then made 8 relaxations, screened the saddles that could matter by single points, and made 3 climbing-image elastic bands, from bent starts. No saddle's vibrations were calculated. The search allows one vacancy, within 5.2 Å of the guest, and at most one host atom on a wrong site, so it leaves out clusters of vacancies. This is diffusion through the perfect lattice, while in a real film grain boundaries are often much faster.", "definitions": "The migration barrier is the highest saddle of the lowest path found on which the guest can travel without end, over the defect's lowest form. The pair has to travel as a whole, so the vacancy must also get round the guest, or leave it and come back. A binding energy is positive where the two attract. The activation energies are the highest saddle over the lone guest on its site, with and without the cost of making the vacancy, and hold at low temperature while few guests are paired. But where a vacancy costs less than the binding energy, most guests on these sites are paired in equilibrium, so the one with equilibrium vacancies counts from the pair, and equals the migration barrier. Clusters aren't allowed for. A guest that prefers another sort of site has to pay that difference too. A removed host atom goes to a reservoir at either of two limits. Each is where the host meets that pure element (face-centred cubic Ni; face-centred cubic Al) or, if that comes first, where the other element's vacancies cost nothing. Each method has its own limits, which are named as in r²SCAN. These are outer bounds, which ignore antisites, the host's other compounds and any that the guest would form. A relaxation volume is by how much the defect would swell a free crystal, and directions are on the conventional cell's three axes.", "known_errors": "Against measurements, the main method's activation energies with equilibrium vacancies, taken at a pure element's chemical potential or midway between the two and not at these records' narrower limits, were 51% off on average (2.25 eV, and at worst 101% too high, for Mo in MoSi₂) for 10 cases in TiC, ZrC, NbC, NiAl, MoSi₂, TiSi₂, CoSi₂ and TiN, and 9 were too high. That misses our mark for the values. The other functionals erred alike. The cell's size and the search's limits explain a part. The rest, which wasn't tested, is probably that real samples are off stoichiometry, and diffuse by clusters of defects or along boundaries. So diffusion in a real film may be many decades faster. The barrier wasn't checked apart from the other terms. In tests, a final mesh 1.6 times as dense moved 9 barriers by 0.01 eV on average (0.4% of their size, and 0.03 eV at most), and 21 vacancies' formation energies by 0.03 eV on average (1.4% of their size, and 0.13 eV at most). Cells of twice the size moved 14 barriers by 0.09 eV on average (3.0% of their size, and 0.39 eV at most), and 12 vacancies' formation energies by 0.07 eV on average (2.3% of their size, and 0.29 eV at most). VASP in our DFT code's place moved 7 barriers by 0.01 eV on average (0.3% of their size, and 0.02 eV at most), and 4 vacancies' formation energies by 0.01 eV on average (0.3% of their size, and 0.02 eV at most). The search can miss a lower path or form. Of 53 routes that a test searched again, twice as hard and with other potentials, 4 ended with a saddle or a resting form over 0.1 eV lower, and 2 with one that much higher, by up to 23% of the barrier. Binding energies are less sure in proportion. The denser mesh moved 7 of them by 0.03 eV on average (9% of their size, and 0.06 eV at most), and the larger cells moved 10 by 0.04 eV (10%, and 0.14 eV at most).", "doubts": ["Some of these results are doubtful; see the notes after them."], "host": {"name": "NiAl", "structure": "CsCl type", "space_group": "Pm-3m (221)", "r²SCAN lattice constants, Å": [2.864, 2.864, 2.864], "r²SCAN bulk modulus, GPa": 176, "supercell": "108 sites, at least 12.15 Å from their images", "formation energy, eV per atom": {"r²SCAN": -0.67, "PBEsol": -0.67, "RPBE": -0.64, "optB86b-vdW": -0.66}, "r²SCAN mean Bader charges, e": {"Ni": -1.94, "Al": 1.94}, "r²SCAN chemical potentials, in eV from the pure elements'": {"Ni-rich": {"Ni": 0.0, "Al": -1.34}, "Al-rich (where Ni vacancies cost nothing)": {"Ni": -1.06, "Al": -0.29}}}, "values": {"migration barrier, eV": {"r²SCAN": 2.78, "PBEsol": 2.63, "RPBE": 2.39, "optB86b-vdW": 2.48}, "vacancy's formation energy, eV": {"against pure Ni": {"r²SCAN": 1.06, "PBEsol": 1.12, "RPBE": 1.04, "optB86b-vdW": 1.06}, "Ni-rich": {"r²SCAN": 1.06, "PBEsol": 1.12, "RPBE": 1.04, "optB86b-vdW": 1.06}, "Al-rich (where Ni vacancies cost nothing)": {"r²SCAN": 0.0, "PBEsol": 0.0, "RPBE": 0.0, "optB86b-vdW": 0.0}}, "activation energy with equilibrium vacancies, eV": {"Ni-rich": {"r²SCAN": 3.73, "PBEsol": 3.66, "RPBE": 3.35, "optB86b-vdW": 3.45}, "Al-rich (where Ni vacancies cost nothing)": {"r²SCAN": 2.78, "PBEsol": 2.63, "RPBE": 2.39, "optB86b-vdW": 2.48}}, "binding energy of the lowest pair, eV": {"r²SCAN": 0.11, "PBEsol": 0.09, "RPBE": 0.08, "optB86b-vdW": 0.09}, "activation energy at a fixed concentration of vacancies, eV": {"r²SCAN": 2.67, "PBEsol": 2.54, "RPBE": 2.31, "optB86b-vdW": 2.39}, "r²SCAN binding energy of a pair 4.96 Å apart, eV": 0.08, "the path's highest hop that moves the guest": {"in which": "the guest moves 2.86 Å", "its top over the lowest pair, eV": {"r²SCAN": 2.29, "PBEsol": 2.19, "RPBE": 1.88, "optB86b-vdW": 2.0}}, "directions": "That barrier is for travel in all three dimensions.", "agreement": "r²SCAN, PBEsol, RPBE and optB86b-vdW put the migration barrier from 2.39 to 2.78 eV, a spread of 14% of r²SCAN's value."}, "rates": {"about": "Each is log₁₀ of a rate in s⁻¹, as ν exp(−E/kT) with that functional's energy. ν is 5.1 THz, the frequency in a sine-shaped well of the limiting hop's r²SCAN height, length and mass. That leaves out the entropy and the number of equivalent hops, which can add two or more decades, and an error of 0.1 eV is 0.75 decades at 400 °C.", "one pair's passages over the highest saddle": {"100 °C": {"r²SCAN": -24.8, "PBEsol": -22.8, "RPBE": -19.6, "optB86b-vdW": -20.7}, "400 °C": {"r²SCAN": -8.1, "PBEsol": -7.0, "RPBE": -5.2, "optB86b-vdW": -5.8}, "800 °C": {"r²SCAN": -0.4, "PBEsol": 0.4, "RPBE": 1.5, "optB86b-vdW": 1.1}}}, "the lowest form, in r²SCAN": {"form": "The guest is on a site of Ni, 0.0 Å from its centre. Empty site: Ni (2.9 Å from the guest).", "guest's nearest atoms' distances, Å": {"Al": [2.57, 2.57, 2.57, 2.57, 2.59, 2.59, 2.59, 2.59], "Ni": [2.85, 2.86, 2.86, 2.86, 2.86]}, "guest's Bader charge, e": -2.7, "guest's Bader volume, Å³": 26.1, "guest's moment, μB": 0.0, "relaxation volume, Å³": 6.1, "atoms around the guest (x y z from it, Å)": "Al -1.47 -1.47 1.51; Al -1.47 1.47 1.51; Al 1.47 1.47 1.51; Al 1.47 -1.47 1.51; Al -1.50 -1.50 -1.49; Al -1.50 1.50 -1.49; Al 1.50 -1.50 -1.49; Al 1.50 1.50 -1.49; Ni 0.00 0.00 -2.85; Ni -2.86 0.00 0.01; Ni 0.00 -2.86 0.01; Ni 0.00 2.86 0.01; Ni 2.86 0.00 0.01"}, "the highest saddle, in r²SCAN": {"on a hop in which": "an atom of Ni moves 2.95 Å", "that atom's nearest atoms' distances, Å": {"Al": [2.2, 2.22, 2.3, 2.32]}, "guest's nearest atoms' distances, Å": {"Al": [2.55, 2.56, 2.58, 2.59, 2.61, 2.62, 2.64, 2.64], "Ni": [2.78, 2.88, 2.89, 2.93, 2.94, 2.96]}, "guest's moment, μB": 0.0, "relaxation volume, Å³": 12.1, "atoms around the guest (x y z from it, Å)": "Al 1.44 1.48 -1.50; Al 1.44 -1.48 -1.51; Al 1.20 1.78 1.44; Al 1.25 -1.75 1.44; Al -1.58 -1.52 1.43; Al -1.58 1.52 1.43; Al -1.56 -1.47 -1.54; Al -1.56 1.47 -1.54; Ni -0.07 0.00 2.78; Ni -0.03 0.00 -2.88; Ni 2.55 0.04 1.36; Ni -2.93 0.00 -0.05; Ni -0.11 -2.94 -0.13; Ni -0.13 2.95 -0.14"}, "path": {"about": "Energies here are r²SCAN's with the quicker settings, over form A, which is the lowest with the final ones. These hops can be repeated without end, and each round advances the guest by 1.65 Å along [1 -1 -1] on average.", "forms": {"A": {"energy, eV": 0.0, "form": "The guest is on a site of Ni, 0.0 Å from its centre. Empty site: Ni (2.9 Å from the guest)."}, "B": {"energy, eV": 0.1, "form": "The guest is on a site of Ni, 0.01 Å from its centre. Empty site: Ni (4.0 Å from the guest)."}}, "hops": [{"from": "A", "to": "B", "in which": "an atom of Ni moves 2.95 Å", "top, eV": 2.77}, {"from": "B", "to": "A", "in which": "an atom of Ni moves 2.95 Å", "top, eV": 2.77}, {"from": "A", "to": "A", "in which": "the guest moves 2.86 Å", "top, eV": 2.29}]}, "notes_on_the_results": {"doubts": ["A host atom's hop limits the path, and atoms can take wrong sites well under its top. Cycles with two host atoms on wrong sites weren't tried, so the barrier is an upper bound."]}, "run_times": ["r²SCAN relaxation of the perfect supercell, in our DFT code (108 atoms): 32 s on 16 vCPUs (AMD EPYC).", "r²SCAN single points at the full cutoff, on the fine mesh with a search for lower electronic states, and on the coarse mesh, in our DFT code, 7 runs (107 to 108 atoms): 1,017 to 1,974 s each on 16 vCPUs (AMD EPYC, Intel Xeon).", "single points in PBEsol, RPBE, optB86b-vdW, in our DFT code, 4 runs (107 to 108 atoms): 82 to 783 s each on 8 vCPUs (AMD EPYC).", "relaxations of a reference crystal or molecule in each functional, in our DFT code, 8 runs (1 to 4 atoms): 4 to 18 s each on 8 vCPUs (AMD EPYC).", "a search for forms and paths with the learned potential PET-OMat-S 1.0, which only proposes structures (107 atoms): 681 s on 8 vCPUs (AMD EPYC).", "a stretch of the search for the lowest path, which is many r²SCAN relaxations and elastic bands, in our DFT code (107 atoms): 651 s on 16 vCPUs (Intel Xeon).", "a search for single sites' forms with the learned potential PET-OMat-S 1.0, which only proposes structures, 2 runs (107 to 108 atoms): 34 to 409 s each on 4 vCPUs (AMD EPYC, Intel Xeon).", "r²SCAN relaxations of one site, in our DFT code, 2 runs (107 to 108 atoms): 25 to 52 s each on 8 vCPUs (AMD EPYC)."]}